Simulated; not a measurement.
{"film": "amorphous In–Ga–Zn oxide (In:Ga:Zn = 2:1:3)", "defect": "one added H", "method": "Plane-wave PAW DFT in VASP 6.6.1, with the potentials In_d, Ga_d_GW, Zn, O and H, at 450 eV, in a periodic amorphous cell of about 72 metal atoms, made self-consistent at the one k-point (¼, ¼, ¼). Each run begins with a rough one in PBEsol, which in a charged cell gives a BRMIX warning, as it starts from neutral atoms. Every run is a single point at a structure that r²SCAN relaxed in our DFT code, in a cell that a learned potential had quenched. A defect's structure is a minimum from a search about one site. It needn't be the lowest there, nor its charge the stable one. The cell has one defect for about 100 O, and a uniform background cancels any charge. Its O are matched to the perfect film's by the least movement, which also names any vacant site, and a distance from the defect is from the nearest of that site and its H. r²SCAN and LAK are meta-GGAs, and HSE06 is a screened hybrid. A hyperfine coupling, as ESR or ENDOR sees it, is between the cell's one unpaired electron and a nucleus, with the atoms at rest, scalar relativity and no spin–orbit coupling. It has an isotropic (Fermi contact) part and a dipolar one, and its principal values include both. The core's polarisation is included for O, and left out for the metals. The nuclear g-factors are 5.586 for ¹H, −0.758 for ¹⁷O, 1.231 for ¹¹⁵In, 1.344 for ⁶⁹Ga and 0.350 for ⁶⁷Zn, from PySCF's table. An atom's spin is that within its own sphere, so the atoms' spins add up to less than one, and H's small sphere holds only about 37% of a neutral H atom's. The spread is the share of the atoms over which the spin lies, by the participation ratio of their spins' sizes. The pattern's standard deviation is that in field of all the ESR lines together, resolved splittings included, from the couplings of all the cell's In, Ga and H, taken as those isotopes, over all directions, at a g of 2 and in a much greater field. It isn't one line's width, and where one nucleus gives most of it, ESR may see separate lines. In, Ga and Zn count as bonded to O within 2.65, 2.35 and 2.5 Å, and to H within 2.45, 2.2 and 2.25, and H to O within 1.3. Sites with no such form, which can be most of them, give no value. Two sites that lead to one form count once, and a quantity is over those that have it in all its methods.", "film's_making": "The film is modelled by 7 cubic, periodic and stoichiometric cells of 162 atoms, with no surface and no hydrogen of their own. A learned potential cooled each from a melt, at 10 K/ps from 1,900 to 700 K, at no pressure. 3 more of this film's cells were dropped for beginning to crystallise. r²SCAN relaxed the cells to zero pressure, though a cube keeps a shear stress of about 1 GPa, and aged them: it put a vacancy (neutral, and +2) or a proton at each O, or a hydride beside each metal atom, relaxed, undid that and relaxed again, and kept any form that was over 0.04 eV lower with no O–O or metal–metal bond. A wider search can still find lower ones. A sputtered or ALD film isn't made so, and its structure may differ.", "known_errors": "Such a form is almost never the stable one, and many sites have none. Of about 2,100, 99% lay over the mean of the two neighbouring charges in HSE06, and a neutral H atom by 1.7 to 3.2 eV. In eight small radicals in r²SCAN, each element's largest principal values were on average within 3% of those of PySCF with all electrons. In another, whose spin lies in a p orbital of O, r²SCAN's isotropic part there was 50% too large, and HSE06's 4%. At a Zn with spin in its d shell, the core's term that is left out can exceed the isotropic coupling. In six defects' cells in r²SCAN, four k-points moved the largest isotropic coupling by at most 3%, though in three the gap closed, so a larger cell, which wasn't tried, might not hold the electron so. LAK's and HSE06's values are at r²SCAN's structure, and would differ at their own. No second code has repeated a film.", "lab_check": "Against the largest principal values at ten nuclei, of interstitial Zn in ZnSe, H in CaF₂, muonium in MgO and the radicals ZnH, GaO and InO, HSE06's median miss was 5%, with eight within 30%, which passes our bars of 15% and three quarters. r²SCAN's was 5%, and LAK's 6%. But the only Ga and In among them, in GaO and InO, were 46 and 68% too small in HSE06, 30 and 44% in r²SCAN, and 10 and 12% in LAK. We found no measured coupling of a vacancy, or in a film.", "summary_of": "Hyperfine couplings", "density_g/cm³": 6.06, "cells": 5, "the standard deviation of the whole ESR pattern at charge 0 (with a neutral H atom or a hole on O), in mT": {"values": 4, "how_many_of_those_are_of_a_form_that": {"relaxes to another structure in HSE06, and ionises": 4}, "mean": {"r²SCAN": 13.9, "LAK": 13.5, "HSE06": 16.7}, "standard_deviation": {"r²SCAN": 4.5, "LAK": 4.2, "HSE06": 5.0}, "least": {"r²SCAN": 8.4, "LAK": 8.2, "HSE06": 10.9}, "most": {"r²SCAN": 18.2, "HSE06": 22.7}}, "¹H's isotropic coupling at an H that isn't a hydroxyl's at charge 0 (with a neutral H atom or a hole on O), in MHz": {"values": 4, "how_many_of_those_are_of_a_form_that": {"relaxes to another structure in HSE06, and ionises": 4}, "mean": {"r²SCAN": 617, "LAK": 607, "HSE06": 732}, "standard_deviation": {"r²SCAN": 243, "LAK": 247, "HSE06": 210}, "least": {"r²SCAN": 413, "LAK": 397, "HSE06": 563}}, "⁶⁷Zn's isotropic coupling at the metal with the most spin at charge 0 (with a neutral H atom or a hole on O), in MHz": {"values": 4, "how_many_of_those_are_of_a_form_that": {"relaxes to another structure in HSE06, and ionises": 4}, "mean": {"r²SCAN": -19, "LAK": -19, "HSE06": -23}, "standard_deviation": {"r²SCAN": 36, "LAK": 36, "HSE06": 36}, "least": {"r²SCAN": -58, "LAK": -59, "HSE06": -62}, "most": {"r²SCAN": 30, "LAK": 28, "HSE06": 24}}}